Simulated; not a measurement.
{"formula": "C24H14O", "space_group": "P2_1", "property": "electric field gradients and quadrupole couplings", "method": {"name": "r²SCAN+rVV10", "program": "dft", "known_error": "In our tests on 74 crystals, 83 quadrupole couplings of various elements lay typically 10% from the measured ones, and within 25% four times in five, though small ones can be far off."}, "notes": ["The gradients are for atoms at rest. Vzz is the tensor's principal value of largest size. A coupling is the size of eQVzz/h, for the isotope's tabulated quadrupole moment Q (Stone, IAEA, INDC(NDS)-0833, 2021). A site's number counts its element's sites in the structure's order.", "Our tests had no ²H. Where water or a CH₃, NH₃ or NH₄ group turns, a measured coupling is an average, and can be far smaller.", "The remaining notes are on the crystal's structure and ground state.", "In a crystal of molecules, the gap in r²SCAN+rVV10 was typically 35 to 45% narrower than by G₀W₀ in our tests."], "caution": "Some of these results are doubtful; see the notes after them.", "structure": {"cell": {"a": 11.006, "b": 4.86, "c": 13.529, "beta": 101.01}, "sites": [["C", "2a", 0.0031, 0.0021, 0.3024], ["C", "2a", 0.0199, 0.5, 0.1075], ["C", "2a", 0.0236, 0.164, 0.8228], ["C", "2a", 0.0591, 0.8578, 0.2317], ["C", "2a", 0.079, 0.192, 0.3622], ["C", "2a", 0.1245, 0.3953, 0.7105], ["C", "2a", 0.1416, 0.5358, 0.0911], ["C", "2a", 0.1394, 0.1916, 0.7856], ["C", "2a", 0.1802, 0.8958, 0.2161], ["C", "2a", 0.2017, 0.2387, 0.3465], ["C", "2a", 0.2203, 0.7311, 0.1428], ["C", "2a", 0.2208, 0.6828, 0.5923], ["C", "2a", 0.2261, 0.4668, 0.663], ["C", "2a", 0.2516, 0.0982, 0.2762], ["C", "2a", 0.254, 0.0496, 0.8165], ["C", "2a", 0.2715, 0.8504, 0.8936], ["C", "2a", 0.3188, 0.7414, 0.5457], ["C", "2a", 0.3393, 0.3164, 0.6892], ["C", "2a", 0.354, 0.1087, 0.7671], ["C", "2a", 0.3817, 0.7115, 0.9211], ["C", "2a", 0.4274, 0.5864, 0.5683], ["C", "2a", 0.4364, 0.3792, 0.6388], ["C", "2a", 0.4656, 0.9632, 0.7968], ["C", "2a", 0.4799, 0.7682, 0.872], ["H", "2a", 0.0349, 0.8411, 0.9356], ["H", "2a", 0.1063, 0.4537, 0.4704], ["H", "2a", 0.1389, 0.8099, 0.5763], ["H", "2a", 0.1731, 0.4043, 0.0362], ["H", "2a", 0.1969, 0.804, 0.9322], ["H", "2a", 0.2561, 0.3933, 0.3933], ["H", "2a", 0.313, 0.757, 0.1278], ["H", "2a", 0.3109, 0.9094, 0.4921], ["H", "2a", 0.3456, 0.1403, 0.2671], ["H", "2a", 0.3927, 0.5576, 0.9801], ["H", "2a", 0.4331, 0.1588, 0.1065], ["H", "2a", 0.4572, 0.5038, 0.2399], ["H", "2a", 0.5048, 0.6304, 0.5318], ["H", "2a", 0.4781, 0.7633, 0.3442], ["O", "2a", 0.0406, 0.3349, 0.4358]], "relaxed_in": "r²SCAN+rVV10", "starting_structure": "a measured one from the Crystallography Open Database"}, "values": {"sites": {"C1": {"Vzz_1e21_V_per_m2": 1.27, "asymmetry": 0.85}, "C2": {"Vzz_1e21_V_per_m2": 3.11, "asymmetry": 0.04}, "C3": {"Vzz_1e21_V_per_m2": 2.45, "asymmetry": 0.4}, "C4": {"Vzz_1e21_V_per_m2": 2.48, "asymmetry": 0.17}, "C5": {"Vzz_1e21_V_per_m2": -3.45, "asymmetry": 0.1}, "C6": {"Vzz_1e21_V_per_m2": 1.99, "asymmetry": 0.76}, "C7": {"Vzz_1e21_V_per_m2": 2.6, "asymmetry": 0.17}, "C8": {"Vzz_1e21_V_per_m2": 2.08, "asymmetry": 0.48}, "C9": {"Vzz_1e21_V_per_m2": 2.57, "asymmetry": 0.1}, "C10": {"Vzz_1e21_V_per_m2": 1.91, "asymmetry": 0.64}, "C11": {"Vzz_1e21_V_per_m2": 2.84, "asymmetry": 0.24}, "C12": {"Vzz_1e21_V_per_m2": 3.03, "asymmetry": 0.31}, "C13": {"Vzz_1e21_V_per_m2": 2.69, "asymmetry": 0.19}, "C14": {"Vzz_1e21_V_per_m2": 3.11, "asymmetry": 0.17}, "C15": {"Vzz_1e21_V_per_m2": 2.67, "asymmetry": 0.16}, "C16": {"Vzz_1e21_V_per_m2": 2.83, "asymmetry": 0.21}, "C17": {"Vzz_1e21_V_per_m2": 3.05, "asymmetry": 0.15}, "C18": {"Vzz_1e21_V_per_m2": 2.58, "asymmetry": 0.14}, "C19": {"Vzz_1e21_V_per_m2": 2.51, "asymmetry": 0.2}, "C20": {"Vzz_1e21_V_per_m2": 3.05, "asymmetry": 0.16}, "C21": {"Vzz_1e21_V_per_m2": 2.85, "asymmetry": 0.18}, "C22": {"Vzz_1e21_V_per_m2": 2.82, "asymmetry": 0.24}, "C23": {"Vzz_1e21_V_per_m2": 2.68, "asymmetry": 0.24}, "C24": {"Vzz_1e21_V_per_m2": 2.77, "asymmetry": 0.24}, "H1": {"Vzz_1e21_V_per_m2": 2.92, "asymmetry": 0.08, "isotope": "2H", "quadrupole_coupling_size_MHz": 0.202, "highest_NQR_line_MHz": 0.155}, "H2": {"Vzz_1e21_V_per_m2": 3.84, "asymmetry": 0.13, "isotope": "2H", "quadrupole_coupling_size_MHz": 0.265, "highest_NQR_line_MHz": 0.208}, "H3": {"Vzz_1e21_V_per_m2": 2.75, "asymmetry": 0.07, "isotope": "2H", "quadrupole_coupling_size_MHz": 0.19, "highest_NQR_line_MHz": 0.146}, "H4": {"Vzz_1e21_V_per_m2": 2.85, "asymmetry": 0.07, "isotope": "2H", "quadrupole_coupling_size_MHz": 0.197, "highest_NQR_line_MHz": 0.151}, "H5": {"Vzz_1e21_V_per_m2": 3.02, "asymmetry": 0.08, "isotope": "2H", "quadrupole_coupling_size_MHz": 0.208, "highest_NQR_line_MHz": 0.16}, "H6": {"Vzz_1e21_V_per_m2": 2.81, "asymmetry": 0.1, "isotope": "2H", "quadrupole_coupling_size_MHz": 0.194, "highest_NQR_line_MHz": 0.151}, "H7": {"Vzz_1e21_V_per_m2": 2.87, "asymmetry": 0.06, "isotope": "2H", "quadrupole_coupling_size_MHz": 0.198, "highest_NQR_line_MHz": 0.152}, "H8": {"Vzz_1e21_V_per_m2": 2.86, "asymmetry": 0.07, "isotope": "2H", "quadrupole_coupling_size_MHz": 0.198, "highest_NQR_line_MHz": 0.152}, "H9": {"Vzz_1e21_V_per_m2": 2.86, "asymmetry": 0.06, "isotope": "2H", "quadrupole_coupling_size_MHz": 0.198, "highest_NQR_line_MHz": 0.151}, "H10": {"Vzz_1e21_V_per_m2": 2.88, "asymmetry": 0.06, "isotope": "2H", "quadrupole_coupling_size_MHz": 0.199, "highest_NQR_line_MHz": 0.152}, "H11": {"Vzz_1e21_V_per_m2": 2.88, "asymmetry": 0.06, "isotope": "2H", "quadrupole_coupling_size_MHz": 0.199, "highest_NQR_line_MHz": 0.152}, "H12": {"Vzz_1e21_V_per_m2": 2.94, "asymmetry": 0.08, "isotope": "2H", "quadrupole_coupling_size_MHz": 0.203, "highest_NQR_line_MHz": 0.156}, "H13": {"Vzz_1e21_V_per_m2": 2.87, "asymmetry": 0.07, "isotope": "2H", "quadrupole_coupling_size_MHz": 0.198, "highest_NQR_line_MHz": 0.152}, "H14": {"Vzz_1e21_V_per_m2": 2.91, "asymmetry": 0.07, "isotope": "2H", "quadrupole_coupling_size_MHz": 0.201, "highest_NQR_line_MHz": 0.155}, "O": {"Vzz_1e21_V_per_m2": 15.2, "asymmetry": 0.61, "Vzz_axis": "at 40° to the line to its nearest atom, an H", "isotope": "17O", "quadrupole_coupling_size_MHz": 9.43, "highest_NQR_line_MHz": 2.66}}}, "ground_state": {"method": "r²SCAN+rVV10", "program": "dft", "energy_above_hull_meV_per_atom": 167, "magnetic_order": "none"}, "notes_on_the_results": {"notes": ["By Löwdin's projections, O's p orbital along the axis of Vzz holds 1.33 electrons, and the two across it 1.75 each on average. These counts move charge from anions to cations, so they compare only between sites with like neighbours, and to about 0.03 electron. In our tests such counts followed large changes of a gradient, but not always those of about 10%.", "Where the asymmetry is near 1, Vzz's sign and axis say little."]}, "run_times": {"this_property": ["r²SCAN+rVV10 single point with electric field gradients (78 atoms, 60 k-points): 40 s on 16 vCPUs (Intel Xeon).", "r²SCAN+rVV10 single point (78 atoms, 60 k-points): 69 s on 16 vCPUs (Intel Xeon).", "Together these used 29 vCPU-minutes."]}}